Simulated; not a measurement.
{"formula": "CaLa2Mg", "space_group": "P4mm", "property": "relaxed structure and formation energy", "method": {"name": "r²SCAN", "program": "dft", "known_error": "On alloys and other crystals with few anions or none in our tests, it missed measured formation enthalpies by 0.05 eV per atom and volumes by 1.5% on average. Its competing phases and elements may have used any of our builds. Put on one zero, their energies agreed within 0.13 meV per atom in nine of ten, but about one magnetic run in fifty ended in another state."}, "notes": ["The hull is built from a list of measured and predicted phases of these elements, in the same method. Most of those were relaxed by a learned potential and then loosely by DFT, which in a few left the potential's cell as it was.", "The states at the Fermi level are averaged over about 0.1 eV.", "A label such as La1 counts that element's sites, in the structure's order.", "The formation energy is relative to fcc Ca, double hcp La and hcp Mg.", "Our list of phases has no other structure of this formula, so none was compared."], "caution": "Some of these results are doubtful; see the notes after them.", "values": {"formation_energy_eV_per_atom": -0.026, "energy_above_hull_meV_per_atom": 43, "cohesive_energy_eV_per_atom": 2.94, "band_gap_eV": 0.0, "states_at_fermi_level_per_eV_per_atom": 1.01, "unenhanced_sommerfeld_coefficient_mJ_per_K2_per_mol_of_atoms": 2.37, "density_g_per_cm3": 3.99, "volume_Å3_per_atom": 35.63, "magnetic_order": "antiferromagnetic", "kind_of_order_is_decided_in_this_method": true, "net_moment_μB_per_formula_unit": 0.0, "dimensions_of_bonding": 3, "is_polar": true, "nearest_neighbours_Å": {"Ca–Mg": 3.45, "La–Mg": 3.49, "La–La": 3.7}, "neighbours": {"Ca": "4 Mg at 3.45 Å, 4 Ca at 3.81 Å and 4 La at 3.97 Å", "La1": "4 Mg at 3.49 Å and 8 La (4 at 3.70 and 4 at 3.81 Å) [cuboctahedron]", "La2": "8 La (4 at 3.70 and 4 at 3.81 Å) and 4 Ca at 3.97 Å [cuboctahedron]", "Mg": "4 Ca at 3.45 Å and 4 La at 3.49 Å"}, "shortest_distances_of_other_pairs_Å": {"Mg–Mg": 3.81}, "lowest_mixture_of_other_formulas": [{"formula": "La4Mg", "space_group": "I4/mmm", "share_of_atoms": 0.536, "formation_energy_eV_per_atom": -0.065, "structure_is_from": "the Materials Project"}, {"formula": "CaLaMg2", "space_group": "Fm-3m", "share_of_atoms": 0.286, "formation_energy_eV_per_atom": -0.12, "structure_is_from": "the Materials Project"}, {"formula": "Ca", "share_of_atoms": 0.179}], "energy_above_that_mixture_meV_per_atom": 43}, "structure": {"cell": {"a": 3.806, "c": 9.839}, "sites": [["Ca", "1a", 0, 0, 0], ["La", "1a", 0, 0, 0.4452], ["La", "1b", 0.5, 0.5, 0.7027], ["Mg", "1b", 0.5, 0.5, 0.2193]], "relaxed_in": "r²SCAN", "before_relaxation": {"source": "a calculated one from the Alexandria database", "space_group": "P4mm", "cell": {"a": 3.763, "c": 9.855}, "sites": [["Ca", "1a", 0, 0, 0], ["La", "1a", 0, 0, 0.4494], ["La", "1b", 0.5, 0.5, 0.7059], ["Mg", "1b", 0.5, 0.5, 0.2228]]}}, "notes_on_the_results": {"notes": ["DFT reaches this structure both by itself and after a learned potential has taken the relaxation's first steps. No distortion of lower symmetry was looked for, except any that an order of spins or orbitals brings, so the crystal may be unstable against one.", "DFT often gives a metal weak moments that the real one lacks, so this one's may not be real."]}, "run_times": {"relaxation_and_ground_state": ["The learned potential PET-MAD, first guess at the structure, which DFT may not use (4 atoms): 11 s on 4 vCPUs (AMD EPYC).", "r²SCAN single point, 8 runs: from 9 s (4 atoms, 256 k-points, light settings) to 35 s (8 atoms, 128 k-points, spin-polarised, light settings) on 4 vCPUs (AMD EPYC), summing to 2.9 min.", "r²SCAN single point, 2 runs (8 atoms, 128 k-points, spin-polarised, light settings): 18 to 20 s each on 16 vCPUs (AMD EPYC).", "r²SCAN relaxation, 3 runs (4 atoms, spin-polarised): from 23 s (100 k-points, 3 steps) to 58 s (294 k-points, 6 steps) on 4 vCPUs (AMD EPYC), summing to 2.2 min.", "r²SCAN relaxation, 2 runs (spin-polarised, 5 steps): 58 s (4 atoms, 1,568 k-points) and 2.9 min (8 atoms, 784 k-points) on 16 vCPUs (AMD EPYC).", "r²SCAN single point with band energies (8 atoms, 784 k-points, bands at 226 k-points, spin-polarised): 2.3 min on 16 vCPUs (AMD EPYC).", "Together these used 2.2 vCPU-hours."]}}